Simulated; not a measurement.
{"formula": "BeSiN2", "space_group": "Pna2_1", "property": "point defect", "of": {"defect": "O on N's site", "site": ["N", "4a", 0.0847, 0.1281, 0.3795]}, "method": {"name": "HSE06 supercell at one k-point, with the atoms held where r²SCAN left them after a search in PBEsol, and corrected for its size", "program": "VASP 6.6.1, with our DFT code for the band gap and the permittivities, and pydefect 0.10.1 for the correction", "known_error": "Twenty donors' levels were 0.13 eV from measured ones on average, but the eight deeper than 0.1 eV were 0.3 off and the worst 1.2."}, "notes": ["Only the nearest neighbours are listed, so longer bonds may be left out.", "The remaining notes are on the crystal's structure and ground state.", "The gap in r²SCAN is typically 20 to 30% too narrow, by our tests."], "caution": "Some of these results are doubtful; see the notes after them.", "values": {"host_band_gap_eV": 6.5, "stable_charges": [1, -1], "transition_levels": [{"charges": "+1/-1", "above_valence_band_eV": 5.15, "below_conduction_band_eV": 1.35}]}, "structure": {"cell": {"a": 4.971, "b": 5.741, "c": 4.673}, "sites": [["Be", "4a", 0.083, 0.1253, 0], ["Si", "4a", 0.0851, 0.6251, -0.0003], ["N", "4a", 0.0847, 0.1281, 0.3795], ["N", "4a", 0.0791, 0.6221, 0.374]], "relaxed_in": "r²SCAN", "starting_structure": "a measured one from the Crystallography Open Database"}, "ground_state": {"method": "r²SCAN", "program": "our DFT code", "energy_above_hull_meV_per_atom": 0, "magnetic_order": "none"}, "notes_on_the_results": {"notes": ["Charges from +1 to −1 were calculated, in a supercell of 128 atoms whose images lie 11.0 Å apart. There, at one mean-value k-point, away from Γ, VASP relaxed ten defect structures with PBEsol, and then, with r²SCAN, the best at each charge that the defect held. A relaxation stops, often at its first step in the second functional, once it is predicted to gain under 4 meV more in the first or 8 meV in the second, and that gain is counted. One that runs out of steps may have up to 50 meV left. The size correction (after Kumagai and Oba) uses a static permittivity of 8.0 to 9.1 by axis. Of two sites it is on the one that is lowest at a charge of +1, by 0.01 eV in PBEsol. Its other charges were started only there, and on another site its levels may differ.", "VASP then ran HSE06 on three of the defect's structures and on the perfect cell, with the atoms held. Those are the states that were stable in r²SCAN or might become so, and the hybrid hasn't tested any other charge. The valence-band top is the perfect cell's highest level, moved by r²SCAN's step from its k-point to the true top, and the gap of 6.5 eV is HSE06's by our DFT code.", "As the Fermi level rises through the gap, the defect's charge goes from +1 to −1. (+1/−1) lies 5.15 eV above the valence-band top and 1.35 eV below the conduction-band bottom. It takes more than one electron at once (negative U), and there the charge 0 lies 0.47 eV higher.", "Counting from the valence-band top, the study from r²SCAN's energies, in the same gap, has (+1/−1) at 5.27 eV.", "At a charge of +1, it has 2 Si at 1.77 Å and 2 Be at 1.94 Å, where N had 2 Si at 1.74 Å and 2 Be at 1.77 Å. At a charge of −1, it has 2 Be at 1.59 to 1.62 Å and 1 Si at 1.73 Å, where N had 2 Si at 1.74 Å and 2 Be at 1.77 Å, and lies 0.7 Å off the site.", "HSE06 often makes so wide a gap too narrow, by a few tenths of an eV or, in the widest, by over 2 eV, so levels may lie further from one edge or both than is given, and one just inside the true gap may be missed."]}, "run_times": {"this_property": ["Our DFT code, r²SCAN single point (16 atoms, 72 k-points): 4 s on 4 vCPUs (AMD EPYC).", "Our DFT code, HSE06 single point with band energies (16 atoms, 54 k-points, bands at 3 k-points): 18 s on 16 vCPUs (AMD EPYC).", "Our DFT code, r²SCAN single point with band energies (16 atoms, 180 k-points, bands at 4 k-points): 16 s on 4 vCPUs (AMD EPYC).", "Our DFT code, r²SCAN DFPT Γ-point phonons, permittivity and Born charges with their ground state (16 atoms, 72 k-points, further k-points of its own for the field's response): 11 s on 16 vCPUs (AMD EPYC).", "pydefect, finite-size charge corrections, 11 runs: 2 to 3 s each on 4 vCPUs (Intel Xeon), summing to 23 s.", "Its runs, timed or not, include those on the perfect crystal, and the semilocal search for the defect's structures."]}}